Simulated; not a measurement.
{"formula": "LaSbS2Br2", "space_group": "P2_1/c", "property": "point defect", "of": {"defect": "Sb on La's site", "site": ["La", "4e", 0.3775, 0.6239, 0.256]}, "method": {"name": "HSE06 supercell at one k-point, with the atoms held where r²SCAN+rVV10 left them after a search in PBEsol, and corrected for its size", "program": "VASP 6.6.1, with our DFT code for the band gap and the permittivities, and pydefect 0.10.1 for the correction"}, "notes": ["Charges from +2 to −2 were calculated, in a supercell of 96 atoms whose images lie 12.7 Å apart. There, at one mean-value k-point, away from Γ, VASP relaxed 19 defect structures with PBEsol, and then, with r²SCAN+rVV10, the best at each charge that the defect held. A relaxation stops, often at its first step in the second functional, once it is predicted to gain under 4 meV more in the first or 8 meV in the second, and that gain is counted. One that runs out of steps may have up to 50 meV left. The size correction (after Kumagai and Oba) uses a static permittivity of 9.7 to 13.4 by axis. Of two sites it is on the one that is lowest at a charge of +2, by 0.11 eV in PBEsol. Its other charges were started only there, and on another site its levels may differ.", "Only the nearest neighbours are listed, so longer bonds may be left out.", "The remaining notes are on the crystal's structure and ground state.", "The gap in r²SCAN+rVV10 is typically 20 to 30% too narrow, by our tests."], "caution": "Some of these results are doubtful; see the notes after them.", "values": {"host_band_gap_eV": 2.99, "stable_charges": [0, -1, -2], "further_charges_may_be_stable": true, "transition_levels": [{"charges": "0/-1", "above_valence_band_eV": 2.2, "below_conduction_band_eV": 0.79}, {"charges": "-1/-2", "above_valence_band_eV": 2.71, "below_conduction_band_eV": 0.28}]}, "structure": {"cell": {"a": 8.796, "b": 9.226, "c": 17.235, "beta": 104.43}, "sites": [["La", "4e", 0.1125, 0.1307, 0.2354], ["La", "4e", 0.3775, 0.6239, 0.256], ["Sb", "4e", 0.2277, 0.6584, 0.9462], ["Sb", "4e", 0.2328, 0.0464, 0.9569], ["S", "4e", 0.0287, 0.6498, 0.4492], ["S", "4e", 0.1613, 0.6699, 0.8017], ["S", "4e", 0.1644, 0.0703, 0.8121], ["S", "4e", 0.4262, 0.6481, 0.4483], ["Br", "4e", 0.0532, 0.617, 0.1261], ["Br", "4e", 0.3375, 0.5668, 0.6573], ["Br", "4e", 0.3419, 0.1801, 0.6647], ["Br", "4e", 0.4223, 0.1208, 0.3685]], "relaxed_in": "r²SCAN+rVV10", "starting_structure": "a measured one from the Crystallography Open Database"}, "ground_state": {"method": "r²SCAN+rVV10", "program": "our DFT code", "energy_above_hull_meV_per_atom": 0, "magnetic_order": "none"}, "notes_on_the_results": {"notes": ["VASP then ran HSE06 on three of the defect's structures and on the perfect cell, with the atoms held. Those are the states that were stable in r²SCAN or might become so, and the hybrid hasn't tested any other charge. The valence-band top is the perfect cell's highest level, moved by r²SCAN's step from its k-point to the true top, and the gap of 3.0 eV is HSE06's by our DFT code. These values leave out spin–orbit coupling, which narrows the ground state's gap by 0.07 eV.", "As the Fermi level rises through the gap, the defect's charge seems to go from 0 to −1, then −2. (0/−1) lies 2.20 eV above the valence-band top and 0.79 eV below the conduction-band bottom. (−1/−2) lies 2.71 eV above the valence-band top and 0.28 eV below the conduction-band bottom. No positive state was found to be stable in the gap.", "Counting from the valence-band top, the study from r²SCAN+rVV10's energies, in the same gap, has (0/−1) at 2.15 eV; (−1/−2) at 2.63 eV.", "At a charge of 0, it has 3 S at 2.54 to 2.62 Å and 2 Br at 3.13 to 3.20 Å, where La had 3 S at 2.93 to 3.24 Å and 6 Br at 3.09 to 3.30 Å (of which 4 Br are now 3.37 to 4.12 Å away), and lies 0.7 Å off the site. At a charge of −1, with one unpaired electron and 65% of the atoms' spin on one Sb, it has 3 S at 2.52 to 3.20 Å and 1 Br at 3.36 Å, where La had 3 S at 2.93 to 3.24 Å and 6 Br at 3.09 to 3.30 Å (of which 5 Br are now 3.32 to 3.97 Å away), and lies 0.4 Å off the site. At a charge of −2, it has 3 S at 2.47 to 3.38 Å and 2 Br at 3.35 Å, where La had 3 S at 2.93 to 3.24 Å and 6 Br at 3.09 to 3.30 Å (of which 4 Br are now 3.74 to 4.08 Å away), and lies 0.7 Å off the site, and one Br atom has moved 1.0 Å away from the defect's site.", "That near the conduction-band bottom, and at so high a charge, (−1/−2) may not lie in the gap at all, given the error of the correction for the cell's size.", "The study in r²SCAN has this doubt. By a count of its electrons it could be a donor, but no run at a positive charge gave a state that is counted. r²SCAN's valence band lies above HSE06's, and may cover a donor level. So any level near that band may be wrong, and a positive charge may be stable.", "The study in r²SCAN has these doubts, which the hybrid hasn't tested. A separate search, for the crystal's doping limits, found this defect lower, with a formation energy at the valence-band top of −0.18 eV at a charge of +2, though perhaps on another site. So a stable charge or a level may be missing or wrong here.", "In the study in r²SCAN, the last electron at a charge of −2 is bound hardly more deeply, if at all, than one that traps itself in the perfect crystal, which gains 0.49 eV with its self-interaction avoided. So it may belong or pass to the host, and that charge may not be stable. HSE06 often makes so wide a gap too narrow, by a few tenths of an eV or, in the widest, by over 2 eV, so levels may lie further from one edge or both than is given, and one just inside the true gap may be missed."], "on_the_method": {"known_error": "This sort of defect wasn't checked systematically, but donors' levels deeper than 0.1 eV were 0.3 eV from measured ones on average, and anion vacancies' 0.5 eV."}}, "run_times": {"this_property": ["Our DFT code, r²SCAN single point, 2 runs (48 atoms): 24 s (36 k-points) and 37 s (12 k-points) on 16 vCPUs.", "Our DFT code, r²SCAN single point with band energies, 2 runs (48 atoms, 12 k-points): 36 s (bands at 38 k-points) and 37 s (bands at 37 k-points) on 16 vCPUs (AMD EPYC).", "Our DFT code, HSE06 single point with band energies (48 atoms, 4 k-points, bands at 3 k-points): 15 min on 32 vCPUs (Intel Xeon).", "Our DFT code, r²SCAN single point with band energies (48 atoms, 16 k-points, bands at 4 k-points): 39 s on 16 vCPUs (Intel Xeon).", "Our DFT code, r²SCAN DFPT Γ-point phonons, permittivity and Born charges with their ground state (48 atoms, 12 k-points, further k-points of its own for the field's response): 15 min on 16 vCPUs (Intel Xeon).", "pydefect, finite-size charge corrections, 18 runs: 2 to 3 s each on 4 vCPUs (AMD EPYC), summing to 43 s.", "Its runs, timed or not, include those on the perfect crystal, and the semilocal search for the defect's structures."]}}